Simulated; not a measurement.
{"material": "amorphous Hf₃₂Ta₂₇Bi₂₄Zr₁₇ oxide", "family": "optical oxide films and glasses", "design": {"base": "Hf", "second": "Zr", "second_percent": 17, "third": "Bi", "third_percent": 24, "fourth": "Ta", "fourth_percent": 27}, "nominal_atomic_percent": {"Bi": 7.96, "Hf": 10.61, "O": 66.83, "Ta": 8.96, "Zr": 5.64}, "method": "One cell of this glass, which learned potentials quenched from the melt and DFT then relaxed. One cell's values scatter about the glass's. Springs kept the hot anions from pairing. So fast a quench leaves more disorder than a real glass has, and the composition may really crystallise or unmix. VASP then calculated the cells in r²SCAN+rVV10 at one k-point, without spin. A cell counts as relaxed if no force is over 0.15 eV/Å. A learned potential proposes how the ions follow a strain or a field, and directions in which it slides are pinned. That can leave one cell's modulus a fifth too high. The moduli are Voigt's averages, an upper bound. Neighbours are counted within 1.32 times the cation's usual distance to its three nearest anions, and their means are over the cations. The mean bond length averages each kind of bond's median. The formation energy is from the elements' crystals and molecules, whose runs had their own cutoff and k-meshes, with no correction. The electrons' responses are plain r²SCAN's. ε∞ and the Born charges are from our DFT code, by perturbation theory on a 3×3×3 mesh, and the ions' part of κ from its r²SCAN+rVV10 forces at one k-point. For the charges and the ions' part, our DFT code first relaxed each cell's atoms and volume again, in r²SCAN+rVV10. ε∞, the other values and any relaxed structure shown are of the cells as VASP had relaxed them. The spectrum is VASP's, of independent electrons on a 2×2×2 mesh, with the empty bands raised by HSE06's shift. Tauc's line is fitted where α is 30,000 to 200,000 per cm, and no gap is given where it ends well below the cells' lowest transitions. The index is at 633 nm, from our DFT code's ε∞, with that spectrum's dispersion.", "check_against_measurements": {"summary": "Against measurements on dense films and bulk glasses of oxides and oxynitrides, this method's mean error, and its root-mean-square error in a change, were: density 1% low and 5% (45 cases); Young's modulus 18% low and 21% (29 cases); index 1% high and 3% (34 cases); dielectric constant κ 3% low and 37% (76 cases); Tauc gap 13% low and 23% (31 cases, and 1 with no value). Over amorphous materials of all sorts, they were 1% high and 2% for 50 bond lengths, and 1% high and 13% for 53 coordination numbers. No formation energy or thermal conductivity was compared. Those cases had ε∞, the Born charges and the forces from VASP, so the index and κ with our DFT code's haven't been compared with measurements.", "properties": {"density": {"bar": "met", "least_change_taken_as_resolved": "12%"}, "Young's modulus": {"bar": "missed, with an error in a change of 21% (23% among films), against a bar of 11% and 64% for predicting no change", "least_change_taken_as_resolved": "26%"}, "refractive index": {"bar": "missed, with an error in a change of 4.1% among films, against a bar of 3.5% and 19% for predicting no change", "least_change_taken_as_resolved": "7%"}, "dielectric constant κ": {"bar": "missed, with an error in a change of 37% (45% among films), against a bar of 15% and 90% for predicting no change", "least_change_taken_as_resolved": "57%"}, "Tauc gap": {"bar": "missed, with an error in a change of 23%, against a bar of 9% and 39% for predicting no change", "least_change_taken_as_resolved": "26%"}, "mean bond length": {"bar": "missed, with an error in a change of 2.7% among films, against a bar of 2% and 22% for predicting no change", "least_change_taken_as_resolved": "4%"}, "mean coordination number": {"bar": "missed, with an error in a change of 13% (15% among films), against a bar of 10% and 69% for predicting no change", "least_change_taken_as_resolved": "17%"}}}, "atoms_in_the_cell": {"Bi": 8, "Hf": 10, "O": 67, "Ta": 10, "Zr": 5}, "density_g_per_cm3": 7.919, "youngs_modulus_gpa": 97.642, "mean_coordination": 5.818, "mean_bond_length_angstrom": 2.111, "formation_energy_ev_per_atom": -2.994, "static_dielectric_constant": 20.212, "refractive_index": 2.172, "tauc_gap_ev": 4.429, "bulk_modulus_gpa": 80.815, "shear_modulus_gpa": 37.594, "electronic_dielectric_constant": 4.515, "hse06_gap_between_levels_at_gamma_ev": 4.22, "failures": [], "structure_from_the_learned_potential": {"cubic_cell_side_angstrom": 11.293, "positions_angstrom": {"Bi": [[0.972, 9.669, 2.587], [9.624, 5.209, 6.208], [5.376, 5.636, 7.097], [10.81, 3.228, 3.324], [0.951, 6.582, 0.595], [2.028, 1.631, 1.639], [7.873, 7.508, 4.077], [7.989, 0.985, 2.868]], "Hf": [[11.128, 2.173, 8.212], [7.772, 6.207, 0.619], [0.256, 0.763, 5.323], [6.631, 8.708, 9.432], [9.041, 10.3, 7.126], [5.019, 5.55, 10.464], [5.749, 2.855, 0.716], [6.767, 4.329, 3.886], [2.984, 7.046, 5.222], [10.203, 7.794, 9.067]], "O": [[7.998, 8.062, 1.64], [3.725, 6.767, 3.255], [4.609, 1.92, 5.112], [11.03, 3.491, 9.744], [8.225, 0.401, 8.346], [8.187, 0.326, 5.749], [9.315, 7.362, 10.842], [2.277, 9.799, 8.784], [3.252, 6.468, 11.257], [0.494, 1.323, 3.265], [6.338, 2.024, 10.109], [10.863, 8.249, 1.663], [4.31, 4.182, 1.639], [7.658, 3.093, 5.17], [0.379, 3.255, 1.13], [9.338, 2.52, 2.008], [6.644, 4.55, 0.102], [0.781, 0.88, 9.526], [8.452, 8.898, 8.515], [3.101, 11.187, 2.73], [10.636, 0.467, 7.172], [6.687, 6.909, 10.233], [3.893, 5.998, 8.704], [10.062, 7.054, 5.034], [6.858, 0.844, 0.999], [3.932, 7.931, 6.745], [1.045, 2.57, 6.679], [6.309, 7.527, 7.673], [10.706, 9.038, 7.453], [10.062, 2.064, 4.979], [4.087, 1.018, 8.703], [9.285, 10.602, 1.862], [3.895, 3.475, 7.356], [6.389, 2.189, 7.426], [1.745, 5.426, 2.289], [9.274, 1.64, 10.745], [10.964, 10.152, 4.974], [6.65, 2.886, 2.549], [0.925, 7.358, 9.548], [7.667, 5.715, 5.446], [4.241, 1.57, 0.969], [3.127, 10.745, 10.948], [9.352, 2.95, 7.588], [4.608, 10.193, 5.499], [5.633, 0.09, 3.187], [7.658, 9.189, 5.935], [1.539, 7.21, 6.761], [5.74, 7.643, 4.851], [4.916, 4.642, 4.302], [0.875, 11.098, 0.825], [9.32, 4.866, 0.417], [7.664, 5.716, 2.723], [2.13, 8.3, 1.292], [7.993, 9.824, 10.783], [4.375, 8.499, 9.558], [5.653, 10.025, 7.981], [10.813, 9.571, 10.384], [5.673, 10.563, 10.498], [9.747, 6.264, 7.938], [5.565, 6.586, 1.06], [2.555, 2.988, 3.572], [6.059, 4.559, 8.726], [4.357, 3.596, 10.342], [2.585, 5.062, 5.16], [4.781, 9.105, 1.692], [1.702, 8.282, 4.373], [2.331, 0.791, 5.276]], "Ta": [[4.126, 0.29, 4.388], [5.825, 8.862, 6.303], [4.119, 10.482, 9.275], [8.042, 1.961, 6.602], [4.001, 7.472, 1.521], [5.057, 2.729, 8.737], [9.305, 9.102, 0.777], [1.139, 10.584, 10.313], [3.289, 4.682, 3.088], [10.123, 3.233, 0.087]], "Zr": [[2.891, 2.917, 5.724], [2.701, 7.606, 8.564], [4.971, 11.056, 1.233], [7.707, 0.535, 10.308], [0.126, 8.301, 5.728]]}}, "structure_relaxed_by_dft": {"cubic_cell_side_angstrom": 11.252, "positions_angstrom": {"Bi": [[0.993, 9.654, 2.61], [9.562, 5.141, 6.198], [5.422, 5.589, 7.04], [10.747, 3.234, 3.31], [0.866, 6.575, 0.567], [2.022, 1.64, 1.642], [7.821, 7.451, 4.088], [7.934, 0.966, 2.883]], "Hf": [[11.099, 2.198, 8.236], [7.74, 6.171, 0.63], [0.269, 0.776, 5.336], [6.591, 8.659, 9.432], [8.994, 10.204, 7.051], [5.0, 5.5, 10.404], [5.732, 2.822, 0.684], [6.741, 4.273, 3.87], [3.127, 7.096, 5.202], [10.136, 7.765, 9.035]], "O": [[7.968, 8.01, 1.681], [3.682, 6.769, 3.179], [4.587, 1.994, 5.03], [11.069, 3.537, 9.736], [8.171, 0.366, 8.263], [8.19, 0.257, 5.643], [9.283, 7.318, 10.825], [2.26, 9.75, 8.775], [3.199, 6.449, 11.129], [0.457, 1.307, 3.297], [6.366, 1.999, 10.05], [10.817, 8.206, 1.708], [4.249, 4.145, 1.604], [7.659, 3.038, 5.13], [0.384, 3.233, 1.147], [9.288, 2.491, 1.959], [6.638, 4.516, 0.111], [0.777, 0.845, 9.486], [8.41, 8.851, 8.474], [3.082, 11.139, 2.725], [10.491, 0.539, 7.15], [6.677, 6.858, 10.202], [3.923, 5.959, 8.642], [9.954, 7.065, 4.99], [6.846, 0.83, 0.972], [3.85, 8.054, 6.846], [1.052, 2.569, 6.696], [6.275, 7.498, 7.67], [10.682, 8.999, 7.429], [10.015, 2.094, 5.039], [4.112, 1.01, 8.635], [9.239, 10.575, 1.856], [3.951, 3.482, 7.302], [6.469, 2.187, 7.345], [1.695, 5.441, 2.269], [9.298, 1.646, 10.593], [10.963, 10.115, 5.015], [6.594, 2.841, 2.537], [0.88, 7.345, 9.53], [7.565, 5.664, 5.482], [4.216, 1.55, 0.945], [3.111, 10.723, 10.922], [9.352, 3.038, 7.568], [4.598, 10.229, 5.513], [5.629, 0.091, 3.171], [7.576, 9.097, 5.889], [1.566, 7.146, 6.737], [5.428, 7.563, 4.948], [4.902, 4.67, 4.233], [0.859, 11.088, 0.844], [9.316, 4.861, 0.438], [7.695, 5.639, 2.736], [2.096, 8.321, 1.207], [7.956, 9.757, 10.749], [4.372, 8.472, 9.586], [5.64, 9.993, 7.983], [10.738, 9.528, 10.403], [5.654, 10.538, 10.461], [9.705, 6.22, 7.919], [5.521, 6.536, 1.035], [2.471, 3.028, 3.577], [6.115, 4.52, 8.697], [4.38, 3.55, 10.269], [2.629, 5.107, 5.143], [4.77, 9.06, 1.666], [1.771, 8.298, 4.383], [2.334, 0.81, 5.275]], "Ta": [[4.113, 0.333, 4.366], [5.731, 8.85, 6.336], [4.091, 10.45, 9.241], [8.162, 1.892, 6.544], [3.945, 7.45, 1.438], [5.134, 2.699, 8.648], [9.275, 9.058, 0.796], [1.129, 10.515, 10.304], [3.252, 4.706, 3.055], [10.097, 3.226, 0.085]], "Zr": [[2.877, 2.971, 5.707], [2.699, 7.542, 8.58], [4.958, 11.0, 1.215], [7.712, 0.507, 10.248], [0.171, 8.228, 5.715]]}}, "run_times": ["r²SCAN response to a field in our DFT code, 8 runs (99 to 100 atoms): 40 to 49 s each on one H100.", "r²SCAN+rVV10 relaxation in our DFT code, 4 runs (99 to 100 atoms): 90 to 115 s each on 8 vCPUs (AMD EPYC).", "r²SCAN+rVV10 force constants in our DFT code, along moves proposed by the learned potential PET-MAD-S 1.6, 4 runs (99 to 100 atoms): 196 to 255 s each on 8 vCPUs (AMD EPYC)."]}